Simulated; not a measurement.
{"formula": "CsAuPuTe3", "space_group": "P2_1/m", "property": "orbital make-up of the electronic states", "method": {"name": "r²SCAN+rVV10, with Löwdin's projections of the states", "program": "our DFT code", "known_error": "In our tests on 61 crystals, our DFT code and VASP agreed within 0.05 eV on a centre and 1 point on a share nine times in ten, but another choice of orbitals often changes a share by 10 to 60% of itself, and typically moves a centre by 0.1 eV, or by 0.3 for an early metal's d and 0.7 for a metal's p."}, "notes": ["Our DFT code projects the states on free atoms' orbitals, made orthogonal by Löwdin's method, and our own script averages over energy, so counts and shares are approximate.", "A shell's centre is the mean energy of the middle 80% of its filled states, over all its element's atoms, and its marks are the means around their 10% and 90% points. Its count includes its share of the bonds, so a formally empty shell has one too.", "Energies are from the valence-band top, and states are counted down to −12 eV, or −17 for Cs 5p, Pu 6d, Te 5s and Te 5p. A shell may have gaps between its marks, so its centre is a mean and needn't be a level. Weight in a distant band can pull a mark far out, and the centre too.", "In reality the 5f states of Pu are much changed by spin–orbit coupling and by correlation, which are left out, so their figures are only a rough guide.", "The shares of the highest filled and the lowest empty state are means over any states that are degenerate with them. Those within 0.3 eV can differ, since a flatter band nearby can outweigh that state.", "The rest of the states lies in shells that aren't named, such as most elements' outer s, or in no orbital, as between the atoms. Most metals' empty p shells aren't projected on, so their neighbours' counts and shares take in part of that weight.", "The empty d shell of Cs isn't projected on, so the other atoms' shares take in part of that weight.", "The d shell of Pu is wide enough to take in part of the neighbours' states, so its weight in the filled states can be too high.", "These states are calculated without spin–orbit coupling, which would split Au 5d, Cs 5p and Te 5p.", "The remaining notes are on the crystal's structure and ground state.", "A partly filled 5f shell has several states in r²SCAN, and a calculation can end in one that is up to 0.1 eV per atom above the lowest, with another gap and another ranking of the magnetic orders. An order of the 5f electrons can distort a crystal far more here than it really does: in our tests it strained a cubic one by 3.5%.", "Spin–orbit coupling, which is left out, splits the 5f bands of plutonium, and may change the band gap markedly.", "Without spin–orbit coupling, a narrow gap in r²SCAN+rVV10 of a compound of Sb, Te, Hg or Tl can be too wide as well as too narrow.", "r²SCAN+rVV10 can choose the wrong magnetic order, or give one to a crystal that really has none."], "caution": "The crystal's structure or ground state is in some doubt; see the notes after the results.", "values": {"filled_shells": {"Cs 5p": {"electrons_per_atom": 6.0, "centre_eV": -8.5, "lower_mark_eV": -8.7, "upper_mark_eV": -8.4}, "Au 5d": {"electrons_per_atom": 9.7, "centre_eV": -3.9, "lower_mark_eV": -4.6, "upper_mark_eV": -1.6}, "Pu 6d": {"electrons_per_atom": 2.5, "centre_eV": null, "lower_mark_eV": null, "upper_mark_eV": -0.9}, "Pu 5f": {"electrons_per_atom": 5.2, "centre_eV": -1.31, "lower_mark_eV": -2.0, "upper_mark_eV": -0.4}, "Te 5s": {"electrons_per_atom": 1.7, "centre_eV": -10.67, "lower_mark_eV": -11.2, "upper_mark_eV": -7.8}, "Te 5p": {"electrons_per_atom": 4.4, "centre_eV": -2.01, "lower_mark_eV": -4.4, "upper_mark_eV": -0.5}}, "shares_within_0.3_eV_of_the_valence_band_top_percent": {"Te 5p": 48, "Pu 5f": 36, "Au 5d": 10, "Pu 6d": 3, "the rest": 2}, "shares_within_0.3_eV_of_the_conduction_band_bottom_percent": {"Pu 5f": 77, "Te 5p": 17, "Au 5d": 2, "Pu 6d": 2, "the rest": 2}, "shares_of_the_highest_filled_state_percent": {"Te 5p": 45, "Pu 5f": 44, "Au 5d": 9, "the rest": 2}, "shares_of_the_lowest_empty_state_percent": {"Pu 5f": 90, "Te 5p": 6, "Au 5d": 2, "Pu 6d": 2, "the rest": 1}}, "structure": {"cell": {"a": 4.446, "b": 11.437, "c": 8.548, "beta": 104.63}, "sites": [["Cs", "2e", 0.2385, 0.25, 0.5004], ["Au", "2e", 0.5033, 0.25, 0.081], ["Pu", "2a", 0, 0, 0], ["Te", "2e", 0.9169, 0.25, 0.8743], ["Te", "4f", 0.3795, 0.5457, 0.7495]], "relaxed_in": "r²SCAN+rVV10", "starting_structure": "a calculated one from the Alexandria database"}, "ground_state": {"method": "r²SCAN+rVV10", "program": "our DFT code", "energy_above_hull_meV_per_atom": 0, "magnetic_order": "antiferromagnetic"}, "notes_on_the_results": {"notes": ["Part of Pu 6d lies far down, among the s bands, which pull its lower mark down to −10.7 eV, and can pull its centre too, which comes out at −3.54 eV, so neither is given as a value.", "The highest energy at which Cs 5p holds most of the states is −8.31 eV, and the next band begins 3.15 eV above that.", "The remaining notes are on the crystal's structure and ground state.", "The crystal's relaxation began in space group Cmcm with 12 atoms in the primitive cell, and didn't keep that symmetry.", "The ground state's moments on plutonium are the spins alone, without the orbital moments that spin–orbit coupling brings. The real moments on plutonium, and their order, may be quite different, or they may vanish."]}, "run_times": {"this_property": ["Our DFT code, r²SCAN+rVV10 single point with density of states (24 atoms, 48 k-points, 245-point k-mesh for the density of states, spin-polarised): 6.0 min on 16 vCPUs (AMD EPYC)."]}}